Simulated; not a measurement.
{"formula": "Cu2UO2(PO4)2", "space_group": "C2/m", "property": "electric field gradients and quadrupole couplings", "method": {"name": "r²SCAN+U (U = 3 eV on Cu)", "program": "dft", "known_error": "In our tests on 74 crystals, none a known magnet or with a U, 83 quadrupole couplings lay typically 10% from the measured ones, but small ones can be far off, and in four salts with nearly degenerate d orbitals Fe's Mössbauer splittings were mostly 1.6 to 3 times too large."}, "notes": ["The gradients are for atoms at rest. Vzz is the tensor's principal value of largest size. A coupling is the size of eQVzz/h, for the isotope's tabulated quadrupole moment Q (Stone, IAEA, INDC(NDS)-0833, 2021). A site's number counts its element's sites in the structure's order.", "Spin–orbit coupling is left out, which can move the gradients at and beside U. In our tests it moved some heavy elements' by next to nothing, and Bi's in Bi₂Se₃ by over half.", "The gradients are those of the magnetic state, whose order, uneven filling of the orbitals or slight distortion can give a site a gradient or an asymmetry that the structure's symmetry forbids. Where it makes a site's atoms differ, the largest is given. An NQR line leaves out the hyperfine field of that order, which would split it.", "The remaining notes are on the crystal's structure and ground state.", "In our tests on ten oxides and oxychlorides of divalent Cu, the gap in r²SCAN with a U missed measured ones by 0.4 eV on average, and was from 1.0 too narrow to 0.4 too wide.", "With spin–orbit coupling a gap in r²SCAN+U is usually too narrow, so it needn't be nearer the real one than the gap without.", "r²SCAN+U can choose the wrong magnetic order, or give one to a crystal that really has none."], "caution": "Some of these results are doubtful; see the notes after them.", "values": {"sites": {"Cu": {"Vzz_1e21_V_per_m2": -17.6, "asymmetry": 0.12, "Vzz_axis": "at 88° to its shortest bond (to O)", "isotope": "63Cu", "quadrupole_coupling_size_MHz": 93.7, "highest_NQR_line_MHz": 46.9}, "U": {"Vzz_1e21_V_per_m2": null}, "P": {"Vzz_1e21_V_per_m2": -1.85, "asymmetry": 0.57}, "O1": {"Vzz_1e21_V_per_m2": 1.59, "asymmetry": 0.65, "isotope": "17O", "quadrupole_coupling_size_MHz": 0.985, "highest_NQR_line_MHz": 0.276}, "O2": {"Vzz_1e21_V_per_m2": -9.6, "asymmetry": 0.93, "isotope": "17O", "quadrupole_coupling_size_MHz": 5.94, "highest_NQR_line_MHz": 1.59}, "O3": {"Vzz_1e21_V_per_m2": -9.73, "asymmetry": 0.94, "isotope": "17O", "quadrupole_coupling_size_MHz": 6.02, "highest_NQR_line_MHz": 1.61}, "O4": {"Vzz_1e21_V_per_m2": 8.96, "asymmetry": 0.22, "isotope": "17O", "quadrupole_coupling_size_MHz": 5.55, "highest_NQR_line_MHz": 1.65}}}, "structure": {"cell": {"a": 14.134, "b": 5.755, "c": 5.052, "beta": 108.09}, "sites": [["Cu", "4e", 0.25, 0.25, 0], ["U", "2c", 0, 0, 0.5], ["P", "4i", 0.3515, 0, 0.5856], ["O", "4i", 0.0958, 0, 0.8352], ["O", "4i", 0.2804, 0, 0.2792], ["O", "4i", 0.2862, 0, 0.783], ["O", "8j", 0.0859, 0.281, 0.3627]], "relaxed_in": "r²SCAN+U (U = 3 eV on Cu)", "starting_structure": "a calculated one from the Materials Project"}, "ground_state": {"method": "r²SCAN+U", "program": "dft", "energy_above_hull_meV_per_atom": 0, "magnetic_order": "antiferromagnetic"}, "notes_on_the_results": {"notes": ["In 10²¹ V/m², Vzz comes out as +77.6 (asymmetry 0.23) at U. That isn't given as a value, since the f shell may be partly filled, and this calculation can't be relied on for which of its orbitals are filled.", "Among the atoms of Cu, Vzz lies along 2 different directions.", "By Löwdin's projections, Cu's d orbitals hold 9.22 electrons, and dxy + dx²−y² − (dxz + dyz)/2 − dz² is −0.71, with z along the axis of Vzz. These counts move charge from anions to cations, so they compare only between sites with like neighbours, and to about 0.03 electron. A positive imbalance makes Vzz more positive, but uneven p orbitals, which aren't counted, often outweigh it.", "Where the asymmetry is near 1, Vzz's sign and axis say little.", "The remaining notes are on the crystal's structure and ground state.", "The electrons with a U may settle in several states, and this is the lowest that a search found in this cell."]}, "run_times": {"this_property": ["r²SCAN+U single point with electric field gradients (30 atoms, 128 k-points, spin-polarised): 2.2 min on 16 vCPUs (AMD EPYC).", "r²SCAN+U single point (30 atoms, 128 k-points, spin-polarised): 5.3 min on 16 vCPUs (AMD EPYC).", "Together these used 2.0 vCPU-hours."]}}